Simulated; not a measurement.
{"formula": "K2U3Te4O18", "space_group": "P-1", "property": "orbital make-up of the electronic states", "method": {"name": "r²SCAN, with Löwdin's projections of the states", "program": "our DFT code", "known_error": "In our tests on 61 crystals, our DFT code and VASP agreed within 0.05 eV on a centre and 1 point on a share nine times in ten, but another choice of orbitals often changes a share by 10 to 60% of itself, and typically moves a centre by 0.1 eV, or by 0.3 for an early metal's d and 0.7 for a metal's p."}, "notes": ["Our DFT code projects the states on free atoms' orbitals, made orthogonal by Löwdin's method, and our own script averages over energy, so counts and shares are approximate.", "A shell's centre is the mean energy of the middle 80% of its filled states, over all its element's atoms, and its marks are the means around their 10% and 90% points. Its count includes its share of the bonds, so a formally empty shell has one too.", "What a shell has below the lowest energy that is counted, as in the 2s bands of N, O and F, is left out, so its count can be short.", "Energies are from the valence-band top, and states are counted down to −12 eV, or −17 for K 3p and Te 5s. A shell may have gaps between its marks, so its centre is a mean and needn't be a level. Weight in a distant band can pull a mark far out, and the centre too.", "In reality the 5f states of U are much changed by spin–orbit coupling and by correlation, which are left out, so their figures are only a rough guide.", "The shares of the highest filled and the lowest empty state are means over any states that are degenerate with them. Those within 0.3 eV can differ, since a flatter band nearby can outweigh that state.", "The rest of the states lies in shells that aren't named, such as most elements' outer s, or in no orbital, as between the atoms. Most metals' empty p shells aren't projected on, so their neighbours' counts and shares take in part of that weight.", "The d shell of U is wide enough to take in part of the neighbours' states, so its weight in the filled states can be too high.", "These states are calculated without spin–orbit coupling, which would split Te 5p.", "The remaining notes are on the crystal's structure and ground state.", "The measured crystal that matches it was made under high pressure, and may be only metastable at normal pressure.", "Where empty 5f levels set the gap, that in r²SCAN can be far narrower than a hybrid functional's, and we haven't tested it against measurement.", "With spin–orbit coupling a gap in r²SCAN is usually too narrow, so it needn't be nearer the real one than the gap without."], "values": {"filled_shells": {"K 3p": {"electrons_per_atom": 6.0, "centre_eV": -11.24, "lower_mark_eV": -11.5, "upper_mark_eV": -11.1}, "U 6d": {"electrons_per_atom": 1.7, "centre_eV": -3.41, "lower_mark_eV": -4.9, "upper_mark_eV": -2.2}, "U 5f": {"electrons_per_atom": 2.5, "centre_eV": -1.9, "lower_mark_eV": -3.2, "upper_mark_eV": -0.5}, "Te 5s": {"electrons_per_atom": 1.4, "centre_eV": -8.0, "lower_mark_eV": -10.6, "upper_mark_eV": -0.9}, "Te 5p": {"electrons_per_atom": 1.9, "centre_eV": -4.18, "lower_mark_eV": -6.3, "upper_mark_eV": -1.1}, "O 2p": {"electrons_per_atom": 4.7, "centre_eV": -2.44, "lower_mark_eV": -5.0, "upper_mark_eV": -0.7}}, "shares_within_0.3_eV_of_the_valence_band_top_percent": {"O 2p": 70, "U 5f": 12, "Te 5s": 6, "Te 5p": 6, "the rest": 6}, "shares_within_0.3_eV_of_the_conduction_band_bottom_percent": {"U 5f": 96, "O 2p": 2, "Te 5p": 1, "the rest": 1}, "shares_of_the_highest_filled_state_percent": {"O 2p": 65, "U 5f": 19, "Te 5p": 4, "Te 5s": 4, "the rest": 8}, "shares_of_the_lowest_empty_state_percent": {"U 5f": 99, "O 2p": 1}}, "structure": {"cell": {"a": 6.879, "b": 7.032, "c": 9.505, "alpha": 73.39, "beta": 80.78, "gamma": 81.97}, "sites": [["K", "2i", 0.4296, 0.2122, 0.1344], ["U", "1a", 0, 0, 0], ["U", "2i", 0.1269, 0.5413, 0.8037], ["Te", "2i", 0.2021, 0.1206, 0.5982], ["Te", "2i", 0.3279, 0.6949, 0.3739], ["O", "2i", 0.0097, 0.3045, 0.0166], ["O", "2i", 0.1071, 0.399, 0.2738], ["O", "2i", 0.104, 0.8785, 0.4001], ["O", "2i", 0.1343, 0.2149, 0.769], ["O", "2i", 0.2171, 0.8605, 0.7174], ["O", "2i", 0.2494, 0.9332, 0.0543], ["O", "2i", 0.3031, 0.5329, 0.5694], ["O", "2i", 0.3662, 0.477, 0.8733], ["O", "2i", 0.4899, 0.887, 0.3797]], "relaxed_in": "r²SCAN", "starting_structure": "a measured one from the Crystallography Open Database"}, "ground_state": {"method": "r²SCAN", "program": "our DFT code", "energy_above_hull_meV_per_atom": 0, "magnetic_order": "none"}, "notes_on_the_results": {"notes": ["The highest energy at which K 3p holds most of the states is −11.01 eV, and the next band begins 0.20 eV above that."]}, "run_times": {"this_property": ["Our DFT code, r²SCAN single point with density of states (27 atoms, 48 k-points, 432-point k-mesh for the density of states): 2.4 min on 16 vCPUs (AMD EPYC)."]}}